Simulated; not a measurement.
{"formula": "La2NiCoO6", "space_group": "R-3", "property": "dielectric response", "method": {"name": "r²SCAN+U (U = 2.4 eV on Ni and 2.3 eV on Co) finite displacements for the vibrations and the Born charges, by forces and Berry phases, and HSE06 perturbation theory for the electronic permittivity, at 0 K, in its magnetic order", "program": "dft", "known_error": "In our tests of this method on magnetic insulators in which HSE06 gave a value, most of them with a U, the electronic permittivity was typically 5% from the measured one (12 crystals, whose mean errors reached 10%), and the static one typically 7% (15, many measured at room temperature, whose mean errors reached 21%)."}, "notes": ["Perturbation theory here doesn't take r²SCAN with spin, so the electronic permittivity is HSE06's, on the same structure.", "The indices and the reflectance, at normal incidence, hold well below the gap and above the vibrations, and the polarisability is by Clausius and Mossotti's relation. A single permittivity is a mean over directions, and the single index and the reflectance follow from the mean electronic permittivity. The principal indices are listed lowest first, and the birefringence is their spread.", "Tensors have x along a and y in the plane of a and b, and a Born tensor is that of the atom at its site's listed position, with a row for each direction of the field.", "The listed frequencies are harmonic, at Γ and transverse, with each degenerate set given once. Stability away from Γ wasn't calculated.", "The remaining notes are on the crystal's structure and ground state.", "In our tests on oxides, the gap in r²SCAN with a U missed measured ones by 0.5 eV on average, and was about as often too wide as too narrow.", "r²SCAN+U can choose the wrong magnetic order, or give one to a crystal that really has none."], "caution": "Some of these results are doubtful; see the notes after them.", "values": {"static_permittivity": 24.6, "electronic_permittivity": 8.01, "ionic_permittivity": 16.6, "refractive_index": 2.83, "principal_refractive_indices": [2.818, 2.838, 2.838], "birefringence": 0.02, "reflectance_below_the_gap": 0.228, "electronic_polarisability_Å3_per_formula_unit": 19.2, "static_permittivity_tensor": [[22.7, 0, 0], [0, 22.7, 0], [0, 0, 28.4]], "electronic_permittivity_tensor": [[8.05, 0, 0], [0, 8.05, 0], [0, 0, 7.94]], "born_charges_e": [{"site": "La", "mean": 4.35, "tensor": [[4.5, 0.39, 0], [-0.39, 4.5, 0], [0, 0, 4.06]]}, {"site": "Ni", "mean": 2.55, "tensor": [[2.6, -0.05, 0], [0.05, 2.6, 0], [0, 0, 2.44]]}, {"site": "Co", "mean": 3.07, "tensor": [[3.03, 0.66, 0], [-0.66, 3.03, 0], [0, 0, 3.16]]}, {"site": "O", "mean": -2.39, "tensor": [[-2.24, -0.73, 0.53], [-0.27, -2.63, 0.33], [0.39, 0.74, -2.29]]}], "infrared_active_frequencies_cm-1": [139, 165, 260, 276, 305, 377, 402, 421, 550, 584], "permittivity_that_each_adds": [5.05, 5.61, 0.51, 0.85, 1.38, 0.29, 0.04, 1.44, 0.6, 0.84], "other_optical_frequencies_cm-1": [74, 126, 165, 261, 364, 421, 466, 538], "highest_polar_longitudinal_frequency_cm-1": 652}, "structure": {"cell": {"a": 5.495, "c": 13.142}, "sites": [["La", "6c", 0, 0, 0.2503], ["Ni", "3a", 0, 0, 0], ["Co", "3b", 0, 0, 0.5], ["O", "18f", 0.0114, 0.4486, 0.2488]], "relaxed_in": "r²SCAN+U (U = 2.4 eV on Ni and 2.3 eV on Co)", "starting_structure": "a calculated one from the Materials Project"}, "ground_state": {"method": "r²SCAN+U", "program": "dft", "energy_above_hull_meV_per_atom": 0, "magnetic_order": "ferromagnetic"}, "notes_on_the_results": {"notes": ["Of the 16.6 that the ions add to the mean permittivity, 5.61 comes from the vibration at 165 cm⁻¹ (kinetic energy 41% La, 27% O, 18% Ni and 14% Co), 5.05 from that at 139 cm⁻¹ (43% La, 33% O, 13% Co and 11% Ni) and 1.44 from that at 421 cm⁻¹ (57% O and 40% Co). The polar vibrations' mean frequency, weighted by what each adds and taken over inverse squares, is 180 cm⁻¹.", "The lowest optical vibration's kinetic energy is 82% O and 18% La, and the highest one's 87% O and 12% Co.", "Where the gap without exact exchange is narrow or closed, as it is here, HSE06's electronic permittivity can be far off.", "The structure's symmetry forbids piezoelectricity.", "For comparison, the crystal was relaxed again and calculated wholly in PBEsol, with a U of 3.32 eV on Co and 6.2 eV on Ni. Its volume there is 1.5% smaller. Its gap on the k-mesh is then 1.03 eV. That gives a mean electronic permittivity of 8.81 and a static one of 25.9, with the lowest vibration at 69 cm⁻¹. That relaxation, and any run in PBEsol with phonons or Berry phases, count in this record's times, but not in its values."]}, "run_times": {"this_property": ["r²SCAN+U finite-difference Γ-point phonons with their ground state (10 atoms, 6×6×6 k-mesh, spin-polarised): 2.2 min on 16 vCPUs (AMD EPYC).", "r²SCAN+U single point with Berry-phase polarisation (10 atoms, 7×7×7 k-mesh, spin-polarised): 22 s on 4 vCPUs (AMD EPYC).", "r²SCAN+U single point with Berry-phase polarisation, 10 runs (10 atoms, 7×7×7 k-mesh, spin-polarised): 23 to 46 s each on 16 vCPUs (AMD EPYC), summing to 5.6 min.", "HSE06 single point (10 atoms, 4×4×4 k-mesh, spin-polarised): 75 s on 16 vCPUs (AMD EPYC).", "HSE06 DFPT permittivity and Born charges with their ground state (10 atoms, 4×4×4 k-mesh, further k-points of its own for the field's response, spin-polarised): 8.8 min on 16 vCPUs (AMD EPYC).", "PBEsol+U single point, 5 runs (10 atoms, spin-polarised): from 7 s (50 k-points, light settings) to 21 s (7×7×7 k-mesh) on 4 vCPUs (AMD EPYC), summing to 55 s.", "PBEsol+U search for the lowest filling of the orbitals, 2 runs (10 atoms, 3×3×3 k-mesh, spin-polarised, light settings): 5 to 40 s each on 4 vCPUs (AMD EPYC).", "PBEsol+U relaxation (10 atoms, 98 k-points, spin-polarised, 6 steps): 21 s on 4 vCPUs (AMD EPYC).", "PBEsol+U single point with band energies (10 atoms, 7×7×7 k-mesh, bands at 94 k-points, spin-polarised): 11 s on 16 vCPUs (AMD EPYC).", "PBEsol+U single point with band energies (10 atoms, 7×7×7 k-mesh, bands at 30 k-points, spin-polarised): 19 s on 4 vCPUs (AMD EPYC).", "PBEsol+U DFPT Γ-point phonons, permittivity and Born charges with their ground state (10 atoms, 6×6×6 k-mesh, further k-points of its own for the field's response, spin-polarised): 2.3 min on 16 vCPUs (AMD EPYC).", "Together these used 5.6 vCPU-hours."]}}